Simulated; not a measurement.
{"formula": "Sc2Mo3O12", "space_group": "Pbcn", "property": "Seebeck coefficient against doping and temperature", "of": {"carriers": "electrons"}, "method": {"name": "Boltzmann equation at a constant relaxation time, on HSE06's bands without spin–orbit coupling, as our own script fitted them to its levels and r²SCAN's", "program": "The DFT code and BoltzTraP2 26.3.1", "known_error": "In our only tests with gaps over 1 eV in r²SCAN, on three oxides and TiCoSb, whose gaps reach 2.2 eV, it fell short of all 14 measured coefficients, typically by a third. Those tests were with spin–orbit coupling. Our checks add no k-points between the lines that a note describes, so a value can occasionally be off by several times what they show, above all where many bands cross near an edge, as in a supercell."}, "notes": ["Each mass is that of one parabolic band with as many electrons and the same conductivity or Seebeck coefficient.", "While one sign of carrier conducts, the coefficient depends on how the relaxation time changes with energy, and not on its length. The second set of values has scattering in proportion to the density of states, which in doped crystals missed measurements by more, nearly always falling short, and sometimes had the wrong sign.", "The highest power factor is sought among the dopings of 10¹⁷ to 10²¹ per cm³ that give the coefficient the carriers' own sign, and leave the Fermi level within 0.5 eV of the gap.", "Doping only moves the Fermi level in the static crystal's bands, which is crude at 10²¹ per cm³. Phonon drag and polarons are left out, and whether the crystal can be so doped or so heated isn't calculated.", "The remaining notes are on the crystal's structure and ground state.", "In a wide-gap oxide of Ti, V, Nb, Ta, Mo or W, the gap in r²SCAN is typically 0 to 15% below the measured edge of absorption, by our tests."], "caution": "Some of these results are doubtful; see the notes after them.", "structure": {"cell": {"a": 13.296, "b": 9.591, "c": 9.686}, "sites": [["Sc", "8d", 0.119, 0.2492, 0.0349], ["Mo", "4c", 0, 0.9753, 0.25], ["Mo", "8d", 0.1447, 0.3968, 0.3804], ["O", "8d", 0.0275, 0.3231, 0.4225], ["O", "8d", 0.0592, 0.13, 0.8749], ["O", "8d", 0.0909, 0.0824, 0.1706], ["O", "8d", 0.1402, 0.4216, 0.9074], ["O", "8d", 0.1709, 0.3638, 0.2049], ["O", "8d", 0.2386, 0.3226, 0.4859]], "relaxed_in": "r²SCAN", "starting_structure": "a calculated one from the Materials Project"}, "values": {"net_doping_per_cm3": [1e+18, 1e+19, 1e+20, 1e+21], "seebeck_coefficient_microvolt_per_K": {"300 K": [-610, -411, -216, -58], "600 K": [-687, -489, -292, -110], "900 K": [-736, -538, -340, -150]}, "seebeck_coefficient_with_scattering_by_density_of_states_microvolt_per_K": {"300 K": [-582, -383, -186, 10], "600 K": [-640, -442, -243, -47], "900 K": [-686, -487, -289, -93]}, "seebeck_coefficient_by_axis_microvolt_per_K": {"a": {"300 K": [-688, -494, -336, -175], "600 K": [-812, -614, -415, -199], "900 K": [-819, -620, -421, null]}, "b": {"300 K": [-608, -409, -212, -43], "600 K": [-677, -478, -281, -95], "900 K": [-725, -526, -329, -138]}, "c": {"300 K": [-607, -409, -212, -47], "600 K": [-679, -481, -283, -99], "900 K": [-727, -528, -331, -140]}}, "conductivity_over_relaxation_time_1e18_per_ohm_m_s": {"300 K": [0.018, 0.18, 1.7, 12], "600 K": [0.012, 0.12, 1.2, 8.6], "900 K": [0.0082, 0.082, 0.8, 6.3]}, "conductivity_over_relaxation_time_by_axis_1e18_per_ohm_m_s": {"a": {"300 K": [0.0013, 0.013, 0.13, 3.6], "600 K": [0.0026, 0.026, 0.27, 3.4], "900 K": [0.0028, 0.028, 0.28, null]}, "b": {"300 K": [0.026, 0.26, 2.5, 16], "600 K": [0.017, 0.17, 1.7, 11], "900 K": [0.011, 0.11, 1.1, 8.0]}, "c": {"300 K": [0.026, 0.26, 2.5, 16], "600 K": [0.017, 0.17, 1.6, 11], "900 K": [0.011, 0.11, 1.1, 8.1]}}, "fermi_level_above_the_conduction_band_bottom_eV": {"300 K": [-0.12, -0.06, 0.0, 0.12], "600 K": [-0.31, -0.19, -0.07, 0.08], "900 K": [-0.52, -0.34, -0.16, 0.04]}, "conductivity_mass_in_electron_masses": {"300 K": [1.6, 1.6, 1.6, 2.3], "600 K": [2.3, 2.3, 2.4, 3.3], "900 K": [3.4, 3.4, 3.5, 4.4]}, "seebeck_mass_in_electron_masses": {"300 K": [2.5, 2.4, 2.4, 2.0], "600 K": [2.2, 2.2, 2.2, 2.0], "900 K": [2.2, 2.2, 2.2, 2.0]}, "highest_power_factor_over_relaxation_time_1e10_W_per_m_K2_s": {"300 K": 8.5, "600 K": 14, "900 K": 15}, "doping_at_that_power_factor_per_cm3": {"300 K": 2e+20, "600 K": 4e+20, "900 K": 6e+20}, "seebeck_coefficient_at_that_power_factor_microvolt_per_K": {"300 K": -169, "600 K": -182, "900 K": -190}, "gap_of_these_bands_eV": 5.15}, "ground_state": {"method": "r²SCAN", "program": "dft", "energy_above_hull_meV_per_atom": 0, "magnetic_order": "none"}, "notes_on_the_results": {"notes": ["The bands are r²SCAN's, corrected by a fit to HSE06's own levels at 33 k-points. Near the edges the fit misses a point that is left out of it by about 1 meV, on average.", "The bands have a gap of 5.15 eV, against a gap of 4.05 eV in r²SCAN.", "These bands leave out spin–orbit coupling, which in so large a cell could need more than the 108 GiB of memory that we gave a run. It would change the coefficient wherever it splits or moves a band's edge. In the DFT code's r²SCAN, the bands have a gap of 4.05 eV with it, and a gap of 4.05 eV without.", "The sums count the calculated bands' states within 1.2 eV of the band edges, with BoltzTraP2's limit on the Fermi function's argument (fd._FD_XMAX) set to 60. For the second set, our script finds the mean squared velocity at each energy in bins of 0.005 meV, on up to eight randomly shifted k-meshes.", "BoltzTraP2 interpolated the bands from 225 k-points that symmetry leaves distinct, and misses further points near the edges by about 2 meV. The crystal's lattice planes lie up to 13.3 Å apart, so each k-point near a band edge was put on a line of 16 across the zone, at right angles to those planes. As a check, the sums were repeated with lines of half as many, and with a Fourier series that is smoother from one line to the next, each time with other random shifts. That changes the given tables of Seebeck coefficients and conductivities by 5% or less, with a coefficient's size taken as at least 86 μV/K and at most 500. Any that it changes by over 5%, or doesn't give, is null, as is an axis's coefficient wherever its conductivity is. So is any mass or power factor that rests on one, or itself changes by over 10%, or whose best doping isn't settled.", "The values without an axis are for grains of all orientations side by side. It can conduct under 5% as well along a as it does at best, so the coefficient there is of little use."]}, "run_times": {"this_property": ["r²SCAN single point with band energies, 4 runs (68 atoms, 8 k-points): from 14 s (bands at 3 k-points) to 57 s (bands at 39 k-points) on 16 vCPUs (AMD EPYC), summing to 2.6 min.", "Gaussian-process model of a hybrid's correction to the bands, 3 runs: 1 to 2 s each on 4 vCPUs (AMD EPYC), summing to 4 s.", "HSE06 single point with band energies, 5 runs (68 atoms, 4 k-points, bands at 6 k-points, light settings): 44 to 67 s each on 32 vCPUs (AMD EPYC), summing to 4.5 min.", "r²SCAN single point with band energies, 4 runs (68 atoms, 8 k-points): from 62 s (bands at 43 k-points) to 4.3 min (bands at 44 k-points) on 16 vCPUs (Intel Xeon), summing to 11 min.", "BoltzTraP2, band interpolation and Boltzmann transport, 3 runs (68 atoms, 78 bands): from 34 s (125 irreducible k-points) to 44 s (225 irreducible k-points) on 4 vCPUs (AMD EPYC), summing to 2.0 min.", "Together these used 6.2 vCPU-hours."]}}